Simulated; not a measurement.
{"formula": "Cs2CeAg2Te4", "space_group": "C2/m", "property": "Bader charges", "method": {"name": "r²SCAN+rVV10, with Bader's analysis of the density", "program": "our DFT code", "known_error": "In our tests on over 100 crystals, our DFT code's and VASP's mean charges of an element differed by 0.01 e in the median, and by about 0.3 e at most, in perchlorates, where our DFT code's match a calculation with all the electrons."}, "notes": ["Sites are numbered by element in the order of the structure's list, and are given only where an element's atoms differ by 0.05 e or more.", "A Bader charge is not an oxidation state: in a salt it's usually smaller, and in an alloy it also counts how the atoms share the space.", "Our own script averages the atoms' charges, and gives any maximum of the density on a bond between two like atoms of a non-metal or metalloid to those atoms.", "The values leave out spin–orbit coupling.", "The remaining notes are on the crystal's structure and ground state.", "r²SCAN leaves the 4f electron of trivalent Ce at the Fermi level, which can make an insulator a metal. A partly filled 4f shell has several states in r²SCAN, and a calculation can end in one that is up to 0.1 eV per atom above the lowest.", "The ground state's two gaps alone don't show whether spin–orbit coupling has inverted the bands.", "r²SCAN+rVV10 puts Cu's and Ag's filled d levels too high, so such a compound's gap is typically 0.6 to 1.1 eV too narrow, and can close."], "caution": "The crystal's structure or ground state is in some doubt; see the notes after the results.", "structure": {"cell": {"a": 16.481, "b": 4.555, "c": 8.912, "beta": 108.51}, "sites": [["Cs", "4i", 0.1348, 0, 0.5683], ["Ag", "4i", 0.3185, 0, 0.0155], ["Ce", "2a", 0, 0, 0], ["Te", "4i", 0.1935, 0, 0.1808], ["Te", "4i", 0.486, 0, 0.2298]], "relaxed_in": "r²SCAN+rVV10", "starting_structure": "a calculated one from the Alexandria database"}, "values": {"mean_charges_e": {"Cs": 0.76, "Ag": 0.1, "Ce": 1.7, "Te": -0.85}, "charges_of_unlike_sites_e": {"Te1": -0.75, "Te2": -0.95}, "mean_basin_volumes_Å3": {"Cs": 38.8, "Ag": 22.5, "Ce": 21.3, "Te": 43.2}}, "ground_state": {"method": "r²SCAN+rVV10", "program": "our DFT code", "energy_above_hull_meV_per_atom": 0, "magnetic_order": "none"}, "notes_on_the_results": {"notes": ["The remaining notes are on the crystal's structure and ground state.", "Its Ce comes out tetravalent, with no moment, which is doubtful in a compound without N, O, F or Cl: in our tests Ce was trivalent in all 30 such compounds that had a gap and a measured structure, though most of their formulas ask for that. So the real crystal, if it exists, may have moments on Ce, and then a narrower gap or none, whatever the method's usual error."]}, "run_times": {"this_property": ["Our DFT code, r²SCAN+rVV10 single point with Bader charges (9 atoms, 135 k-points): 38 s on 16 vCPUs (Intel Xeon)."]}}